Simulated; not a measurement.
{"formula": "Y6ZnSn2", "space_group": "P-62m", "property": "a calculation that gave no result", "of": {"calculation": "magnetocrystalline anisotropy", "settings": {"functional": "r2SCAN", "self-consistent": false}}, "method": {"name": "magnetocrystalline anisotropy, for the crystal as relaxed in r²SCAN", "program": "dft"}, "notes": ["The remaining notes are on the crystal's structure and ground state.", "r²SCAN can give a metal moments that are too large, or that the real one lacks, and can choose the wrong order."], "structure": {"cell": {"a": 8.3, "c": 4.283}, "sites": [["Y", "3f", 0.4066, 0, 0], ["Y", "3g", 0.7519, 0, 0.5], ["Zn", "1a", 0, 0, 0], ["Sn", "2d", "1/3", "2/3", 0.5]], "relaxed_in": "r²SCAN", "starting_structure": "a calculated one from the Alexandria database"}, "ground_state": {"method": "r²SCAN", "program": "dft", "energy_above_hull_meV_per_atom": 15, "magnetic_order": "ferromagnetic"}, "notes_on_the_results": {"notes": ["The anisotropy is not settled, since the spins' response to spin–orbit coupling could not be solved."]}, "run_times": {"this_calculation": ["r²SCAN single point with force-theorem magnetic anisotropy, stopped by an error (9 atoms, 225 k-points, spin-polarised): 51 s on 16 vCPUs (AMD EPYC)."]}}